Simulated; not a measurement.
{"formula": "RhPd3Pt8", "space_group": "P1", "property": "relaxed structure and formation energy", "method": {"name": "r²SCAN", "program": "dft", "known_error": "On alloys and other crystals with few anions or none in our tests, it missed measured formation enthalpies by 0.05 eV per atom and volumes by 1.5% on average. Its competing phases and elements may have used any of our builds. Put on one zero, their energies agreed within 0.13 meV per atom in nine of ten, but about one magnetic run in fifty ended in another state."}, "notes": ["A learned potential took the relaxation's first steps, and DFT finished it. No distortion of lower symmetry was looked for, except any that an order of spins or orbitals brings, so the crystal may be unstable against one.", "The values with spin–orbit coupling rest on a further run, with no atom moved and the spins started along c. All the others leave it out.", "The hull is built from a list of measured and predicted phases of these elements, in the same method. Most of those were relaxed by a learned potential and then loosely by DFT, which in a few left the potential's cell as it was.", "In our tests the cohesive energies of 22 transition metals missed by 0.4 eV per atom on average, and a compound carries its elements' errors in proportion.", "The states at the Fermi level are averaged over about 0.1 eV.", "A label such as Pd1 counts that element's sites, in the structure's order.", "The formation energy is relative to fcc Rh, fcc Pd (ferromagnetic in r²SCAN, unlike the real metal; the moments lower that metal by about 10 meV per Pd atom) and fcc Pt.", "Our list of phases has no other structure of this formula, so none was compared.", "The magnetic orders were compared without spin–orbit coupling, which is strong on Rh, and can change which is lowest.", "r²SCAN can give a metal moments that are too large, or that the real one lacks, and can choose the wrong order."], "caution": "Some of these results are doubtful; see the notes after them.", "values": {"formation_energy_eV_per_atom": -0.023, "energy_above_hull_meV_per_atom": 13, "cohesive_energy_eV_per_atom": 5.29, "band_gap_eV": 0.0, "states_at_fermi_level_per_eV_per_atom": 1.34, "unenhanced_sommerfeld_coefficient_mJ_per_K2_per_mol_of_atoms": 3.17, "density_g_per_cm3": 18.17, "volume_Å3_per_atom": 15.1, "magnetic_order": "ferromagnetic", "kind_of_order_is_decided_in_this_method": true, "net_moment_μB_per_formula_unit": 4.89, "formation_energy_with_spin_orbit_eV_per_atom": -0.025, "band_gap_with_spin_orbit_eV": 0.0, "states_at_fermi_level_with_spin_orbit_per_eV_per_atom": 1.48, "dimensions_of_bonding": 3, "is_polar": true, "nearest_neighbours_Å": {"Pt–Pt": 2.74, "Rh–Pt": 2.74, "Pd–Pt": 2.75}, "neighbours": {"Rh": "9 Pt at 2.74 to 2.78 Å and 3 Pd (2 at 2.77 and 1 at 2.78 Å) [cuboctahedron]", "Pd1": "10 Pt (2 at 2.77, 6 at 2.78 and 2 at 2.80 Å) and 2 Pd at 2.78 and 2.79 Å [cuboctahedron]", "Pd2": "10 Pt at 2.75 to 2.81 Å, 1 Rh at 2.77 Å and 1 Pd at 2.79 Å [cuboctahedron]", "Pd3": "9 Pt at 2.75 to 2.80 Å, 2 Rh at 2.77 and 2.78 Å and 1 Pd at 2.78 Å [cuboctahedron]", "Pt1, Pt2, Pt5 and Pt6": "1 Rh at 2.74 to 2.78 Å, 7 Pt at 2.74 to 2.81 Å and 4 Pd at 2.75 to 2.81 Å [cuboctahedron]", "Pt3 and Pt8": "4 Pd at 2.75 to 2.80 Å, 2 Rh at 2.76 to 2.78 Å and 6 Pt at 2.75 to 2.80 Å [cuboctahedron]", "Pt4": "9 Pt at 2.75 to 2.80 Å, 1 Rh at 2.75 Å and 2 Pd at 2.77 and 2.78 Å [cuboctahedron]", "Pt7": "3 Pd (1 at 2.77 and 2 at 2.78 Å) and 9 Pt (3 at 2.77, 5 at 2.78 and 1 at 2.80 Å) [cuboctahedron]"}, "lowest_mixture_of_other_formulas": [{"formula": "RhPdPt6", "space_group": "P4/mmm", "share_of_atoms": 0.667, "formation_energy_eV_per_atom": -0.033, "structure_is_from": "Alexandria"}, {"formula": "PdPt", "space_group": "R-3m", "share_of_atoms": 0.333, "formation_energy_eV_per_atom": -0.04, "structure_is_from": "the Materials Project"}], "energy_above_that_mixture_meV_per_atom": 13}, "structure": {"cell": {"a": 4.802, "b": 5.548, "c": 7.343, "alpha": 112.1, "beta": 90.11, "gamma": 90.03}, "sites": [["Rh", "1a", 0, 0, 0], ["Pd", "1a", 0.3335, 0.3342, 0.6685], ["Pd", "1a", 0.1665, 0.9173, 0.3326], ["Pd", "1a", 0.4981, 0.2527, 1.0042], ["Pt", "1a", 0.3316, 0.8353, 0.6717], ["Pt", "1a", 0.1637, 0.4157, 0.3316], ["Pt", "1a", 0.5007, 0.7568, 0.0045], ["Pt", "1a", 0.8339, 0.586, 0.6707], ["Pt", "1a", 0.8338, 0.084, 0.6715], ["Pt", "1a", 0.6695, 0.1691, 0.3354], ["Pt", "1a", 0.6649, 0.6699, 0.3377], ["Pt", "1a", 0.9976, 0.5007, 1.0003]], "relaxed_in": "r²SCAN", "before_relaxation": {"source": "a calculated one from the Alexandria database", "space_group": "P1", "cell": {"a": 4.792, "b": 5.586, "c": 7.644, "alpha": 111.41, "beta": 101.93, "gamma": 90.14}, "sites": [["Rh", "1a", 0, 0, 0], ["Pd", "1a", 0.2375, 0.3338, 0.6679], ["Pd", "1a", 0.2656, 0.9182, 0.3313], ["Pd", "1a", 0.5002, 0.2507, 0.9993], ["Pt", "1a", 0.2372, 0.8328, 0.6705], ["Pt", "1a", 0.2635, 0.4158, 0.3267], ["Pt", "1a", 0.5018, 0.7553, 0.002], ["Pt", "1a", 0.7377, 0.5844, 0.6692], ["Pt", "1a", 0.7412, 0.0819, 0.6702], ["Pt", "1a", 0.7664, 0.1693, 0.3326], ["Pt", "1a", 0.7658, 0.6681, 0.3324], ["Pt", "1a", 0.999, 0.5021, 0.9988]]}}, "notes_on_the_results": {"notes": ["The crystal's relaxation moved far from the starting structure."]}, "run_times": {"relaxation_and_ground_state": ["The learned potential PET-MAD, first guess at the structure, which DFT may not use (12 atoms): 15 s on 4 vCPUs (AMD EPYC).", "r²SCAN single point (12 atoms, 48 k-points, spin-polarised): 70 s on 4 vCPUs (Intel Xeon).", "r²SCAN single point, 70 runs: from 15 s (12 atoms, 240 k-points, light settings) to 5.3 min (24 atoms, 270 k-points, spin-polarised) on 16 vCPUs, summing to 54 min.", "r²SCAN relaxation, 7 runs (spin-polarised): from 56 s (12 atoms, 240 k-points, 4 steps) to 5.7 min (24 atoms, 120 k-points, 17 steps) on 16 vCPUs, summing to 24 min.", "r²SCAN single point, 2 runs (12 atoms, 240 k-points, spin-polarised, light settings): 2.2 to 3.6 min each on 16 vCPUs (Intel Xeon).", "r²SCAN relaxation (24 atoms, 120 k-points, spin-polarised, 19 steps): 1.8 h on 16 vCPUs (Intel Xeon).", "r²SCAN single point with band energies, 2 runs (12 atoms, 480 k-points, bands at 297 k-points, spin-polarised): 92 s to 2.9 min each on 16 vCPUs.", "r²SCAN single point with density of states (12 atoms, 120 k-points, 960-point k-mesh for the density of states, spin-polarised): 66 s on 16 vCPUs (AMD EPYC).", "r²SCAN+SOC single point with density of states (12 atoms, 120 k-points, 960-point k-mesh for the density of states): 4.7 min on 16 vCPUs (AMD EPYC).", "Together these used 54 vCPU-hours."]}}